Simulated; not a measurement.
{"formula": "Li2HP3O9", "space_group": "P1", "property": "refractive index and optical absorption", "method": {"name": "r²SCAN by independent particles, moved to HSE06's gap, without excitons, local fields, phonons or spin–orbit coupling", "program": "dft", "known_error": "In our tests on 54 crystals with direct gaps over 1.2 eV, it missed the refractive index measured below the gap by 3% on average, while Abbe numbers were about a quarter too high, and absorption near the edge was often only half the measured."}, "notes": ["The onsets share the error of HSE06's gap. In our tests on 19 crystals other than halides to which it gave over 6 eV, HSE06 missed the measured gap, mostly an edge of absorption, by 0.65 eV on average, and was usually too narrow.", "The remaining notes are on the crystal's structure and ground state.", "The gap in r²SCAN is typically 20 to 30% too narrow, by our tests."], "values": {"refractive_index_at_long_wavelengths": 1.59, "electronic_permittivity": 2.54, "refractive_index_at_589_nm": 1.6, "refractive_index_at_589_nm_by_polarisation": {"at 40° from b": 1.59, "at 4° from a": 1.6, "at 44° from c": 1.62}, "birefringence_at_long_wavelengths": 0.025, "birefringence_at_589_nm": 0.025, "abbe_number": 87, "onset_of_direct_absorption_at_1_per_μm_eV": 8.58, "onset_above_band_gap_eV": 0.74, "onset_of_direct_absorption_at_10_per_μm_eV": 9.31, "direct_absorption_at_589_nm_per_μm": 0, "efficiency_of_an_ideal_solar_cell_0.5_μm_thick_by_direct_absorption_percent": 0.0}, "structure": {"cell": {"a": 6.658, "b": 6.495, "c": 7.367, "alpha": 93.13, "beta": 104.16, "gamma": 90.49}, "sites": [["Li", "1a", 0, 0, 0], ["Li", "1a", 0.1877, 0.259, 0.7112], ["Li", "1a", 0.4858, 0.988, 0.0158], ["Li", "1a", 0.695, 0.249, 0.7036], ["H", "1a", 0.4533, 0.5653, 0.6768], ["H", "1a", 0.7831, 0.683, 0.0428], ["P", "1a", 0.0436, 0.4699, 0.0821], ["P", "1a", 0.1314, 0.7747, 0.6394], ["P", "1a", 0.3437, 0.9957, 0.4017], ["P", "1a", 0.4864, 0.4714, 0.0824], ["P", "1a", 0.6879, 0.7801, 0.6283], ["P", "1a", 0.8224, 0.2521, 0.3149], ["O", "1a", 0.1752, 0.9437, 0.7892], ["O", "1a", 0.1693, 0.848, 0.447], ["O", "1a", 0.2347, 0.5733, 0.6807], ["O", "1a", 0.28, 0.5269, 0.1473], ["O", "1a", 0.2868, 0.022, 0.1968], ["O", "1a", 0.3889, 0.1739, 0.541], ["O", "1a", 0.4535, 0.298, 0.9376], ["O", "1a", 0.5411, 0.8439, 0.4384], ["O", "1a", 0.5723, 0.6744, 0.0448], ["O", "1a", 0.6075, 0.5681, 0.6694], ["O", "1a", 0.6244, 0.399, 0.2769], ["O", "1a", 0.7154, 0.9461, 0.7784], ["O", "1a", 0.7867, 0.0739, 0.1755], ["O", "1a", 0.882, 0.2259, 0.5198], ["O", "1a", 0.8893, 0.7208, 0.5664], ["O", "1a", 0.9422, 0.68, 0.0404], ["O", "1a", 0.987, 0.3083, 0.9274], ["O", "1a", 0.998, 0.4046, 0.2712]], "relaxed_in": "r²SCAN", "starting_structure": "a guess, made by putting other elements into another crystal's structure, and relaxing or resizing it with learned potentials"}, "ground_state": {"method": "r²SCAN", "program": "dft", "energy_above_hull_meV_per_atom": 5, "magnetic_order": "none"}, "notes_on_the_results": {"notes": ["Every transition is moved up by 1.21 eV, which makes the least direct gap 7.87 eV, as in HSE06. The band gap in HSE06 is 7.84 eV, and without phonons nothing is absorbed between the two.", "The transition across r²SCAN's least direct gap, at Γ, is weak: its Kane energy 2|p|²/m is 0.02 eV, as a mean over polarisations. The first transition at that point whose mean Kane energy is 1 eV or more lies 0.99 eV higher.", "Direct absorption that is under 1 per μm, but can still matter in a thick piece, begins at the least direct gap of 7.87 eV.", "Some polarisation reaches 1 per μm at 8.41 eV, and at 8.67 eV all of them do, a spread of 0.26 eV. The first polarisation lies at 36° from c and the last at 17° from a, 83° apart.", "Up to 15 eV, the mean ε₂, smoothed by 0.1 eV, has a peak of 3.6 at 12.1 eV."]}, "run_times": {"this_property": ["HSE06 single point with band energies (30 atoms, 3×3×3 k-mesh, bands at 9 k-points): 29 s on 16 vCPUs (AMD EPYC).", "r²SCAN single point with independent-particle optics (30 atoms, 64 k-points, 160 bands, k·p interpolation between the k-points): 68 s on 16 vCPUs (Intel Xeon).", "r²SCAN single point with independent-particle optics (30 atoms, 64 k-points, 1 k-point for the optics, 58 empty bands): 24 s on 16 vCPUs (Intel Xeon).", "Together these used 32 vCPU-minutes."]}}